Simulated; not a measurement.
{"molecule": "CrOF4", "what": "How tetrafluorooxochromium ionises, takes up an electron and breaks into ions, in the gas", "formula": "CrF4O", "about": "Each species is calculated as one molecule in vacuum, in its lowest form found. Molecules are chosen to fill series, and some have never been made.", "series": ["The ions of MOF4, in the gas", "The ions of Cr(O)X4, in the gas", "The ions of CrOFₙ, in the gas", "Ions by the loss of O from MOF4, in the gas", "Ions by the loss of O from Cr(O)X4, in the gas", "Ions by the loss of O from CrOFₙ, in the gas", "Ions by the loss of F from MOF4, in the gas", "Ions by the loss of X from Cr(O)X4, in the gas", "Ions by the loss of F from CrOFₙ, in the gas"], "method": {"program": "PySCF 2.15.1, with density fitting. Our own code converges most of its orbitals, by direct minimisation, moves the atoms, and does some of its sums in a faster order.", "structures": "Relaxed in ωB97X-D3(BJ) and def2-TZVP (def2-SVP on C and H past 12 atoms), with core potentials beyond Kr, and with diffuse s and p functions for an anion. Differences of its forces gave the harmonic vibrations. Hirshfeld's charges and spins rest on spherical, spin-restricted Hartree–Fock atoms in their ground configurations, with fractional fillings.", "search": "A neutral's shapes, conformers and spins were searched with the learned potential OrbMol-v2, and then with DFT. Each ion was relaxed in its likely spins, first in def2-SVP, from the neutral's structure, from forms that the potential proposed and, with up to 8 atoms, from stretched and bent ones. It's the lowest form that any start reached, even if its bonds changed. Other isomers weren't searched for, and may lie lower.", "energies": "Differences of single points on those structures, with all electrons and scalar relativity (X2C), in x2c-TZVPPall with diffuse s, p and d functions (on H, x2c-TZVPall with a diffuse s). Each electronic state is the lowest found in ωB97X-D3(BJ), and the other methods start from it. Open shells are unrestricted, and so is a singlet where that was found to lower it. The main method is ωB97M-V, whose VV10 term is added after convergence, and B2GP-PLYP is a double hybrid. Each species has the spin that is lowest in ωB97M-V, unless all three other functionals put another lower. PBE0, and r²SCAN more so, tend to spread a hole or an extra electron too widely, which makes such ions too stable. An anion counts only if it holds its electron, in ωB97M-V and at its own structure, since the energy of one that doesn't depends on the basis.", "CCSD(T)": "On BHandHLYP's determinant of the same state, in x2c-QZVPPall with diffuse s to f functions (on H, x2c-TZVPPall with diffuse s and p). The empty orbitals are cut to the natural ones with fillings over about 10⁻⁴, and MP2 adds the rest. The valence is correlated, with the outer core of groups 1 to 12 and the filled d shell of groups 13 and 14. It isn't extrapolated to a complete basis.", "shared_terms": "Every method's value includes the same spin–orbit shift, from two-component X2C with Boettger's screening, in a split-valence basis, with 30% exact and 70% non-collinear Slater exchange, whose spin part is scaled where a transition metal's spin would otherwise change. In tests that scaling itself lowered a state by up to 0.14 eV (2% of an ionisation energy), and which states had it isn't recorded. The shift can also miss much of a degenerate level's lowering, which matters most in small radicals of heavy metals. Adiabatic values and thresholds are for 0 K, with the same unscaled zero-point energies. Vertical ones have none. An affinity is positive where the anion lies below the neutral.", "neutrals_whose_search_was_refined_in_PBE0-D3(BJ)_in_dft": ["CrF4"]}, "checks_against_measurements": ["On 24 measured vertical ionisation energies of transition metals' compounds (d⁰ and d¹⁰ halides and oxides, metallocenes and two carbonyls), ωB97M-V is off by a mean of 0.22 eV (2.3%), which passes the limit of 5% that was set beforehand, as do its trends. It had no case like this one, so this counts as unchecked.", "On 23 measured adiabatic ionisation energies of transition metals' compounds (small oxides, carbonyls, Cp compounds and three monofluorides), ωB97M-V is off by a mean of 0.22 eV (2.9%), which passes the limit of 5% that was set beforehand, as do its trends. It had no case like this one, so this counts as unchecked.", "On 36 measured adiabatic electron affinities of transition metals' compounds (mostly oxides and carbonyls, with only two halides), ωB97M-V is off by a mean of 0.20 eV (9.8%), which passes the limit of 12% that was set beforehand, as do its trends. It had no case like this one, so this counts as unchecked.", "On 14 measured vertical detachment energies (two thirds of them of metal halides' closed-shell anions), ωB97M-V is off by a mean of 0.13 eV (2.7%), but that is too few to judge. It gave no value for 1 more. Its mean signed error is -2.0%, and its largest is 0.22 eV. Its differences between related molecules are 17% off, and 5 of the 5 that are clearly not zero have the right sign. The other methods' mean errors are PBE0-D3(BJ) 11.1% on 14, r²SCAN-D4 15.0% on 14, B2GP-PLYP-D3(BJ) 5.4% on 14, CCSD(T) 1.2% on 14.", "On 16 measured thresholds of dissociative ionisation (of halomethanes, three hydrides and three carbonyls), ωB97M-V is off by a mean of 0.25 eV (2.1%), which passes the limit of 3% that was set beforehand, as do its trends. It had no case like this one, so this counts as unchecked.", "Vertical affinities and the other thresholds have no check of their own."], "check_of_the_search": "120 of these molecules, of up to 25 atoms, were drawn at random and calculated again from other starts, with twice the search. Of 63 main-group ones, 59 kept their ionisation energies and adiabatic affinity within 0.05 eV (about 0.5% of an ionisation energy), and in 1 a value changed by over 0.2 eV or only one search found the ion. Of 57 with a transition metal, 54 kept their ionisation energies and adiabatic affinity within 0.05 eV (about 0.5% of an ionisation energy), and in none a value changed by over 0.2 eV or only one search found the ion.", "check_in_a_second_code": "Psi4 1.11 repeated ωB97M-V's single points for 56 small molecules drawn at random, from its own first guess and with no search for the electronic state. Of 99 adiabatic ionisation energies and affinities, 88 agree within 0.02 eV (about 0.2% of an ionisation energy, or 1% of an affinity), and 9 differ by over 0.1 eV. In 8 of those Psi4's total energies are the higher, as they would be if it stopped in a higher state. The median difference is 0.3 meV. ", "doubts": ["Some of these results are doubtful; see the notes after them."], "ionisation": {"vertical_ionisation_energy": {"eV": {"ωB97M-V": 14.41, "PBE0-D3(BJ)": 14.03, "r²SCAN-D4": 13.58, "B2GP-PLYP-D3(BJ)": 16.9, "CCSD(T)": 14.35}, "agreement": "They agree on its sign, and span 3.32 eV (23% of ωB97M-V's).", "of_which_eV": {"spin–orbit": 0.0}}, "adiabatic_ionisation_energy": {"the_ion_is": "rearranged", "eV": {"ωB97M-V": 12.27, "PBE0-D3(BJ)": 12.37, "r²SCAN-D4": 13.15, "B2GP-PLYP-D3(BJ)": 14.81, "CCSD(T)": 13.56}, "agreement": "They agree on its sign, and span 2.54 eV (21% of ωB97M-V's).", "of_which_eV": {"zero-point": -0.05, "spin–orbit": 0.0}}, "the_ion's_relaxation_from_the_neutral's_structure_in_ωB97M-V_eV": -2.08, "the_orbital_that_is_emptied_in_ωB97M-V": {"percent_on": {"F 2p": 99}, "rms_radius_Å": 1.6, "without_that_electron_it_is_a": "doublet"}, "notes": ["CrOF4⁺ has 1 new O–F contact at a bonding distance (1.31 Å).", "A spectrum is unlikely to show the adiabatic value, since that form is so unlike the neutral, and a barrier may lie between them.", "In the search's def2-SVP, the lowest form with the neutral's bonds is a doublet 0.9 eV higher, which may not be a minimum."]}, "attachment": {"vertical_electron_affinity": {"eV": {"ωB97M-V": 5.38, "PBE0-D3(BJ)": 5.15, "r²SCAN-D4": 4.36, "B2GP-PLYP-D3(BJ)": 4.02, "CCSD(T)": 4.97}, "agreement": "They agree on its sign, and span 1.36 eV (25% of ωB97M-V's).", "of_which_eV": {"spin–orbit": 0.0}}, "adiabatic_electron_affinity": {"eV": {"ωB97M-V": 5.75, "PBE0-D3(BJ)": 5.49, "r²SCAN-D4": 4.8, "B2GP-PLYP-D3(BJ)": 4.43, "CCSD(T)": 5.36}, "agreement": "They agree on its sign, and span 1.32 eV (23% of ωB97M-V's).", "of_which_eV": {"zero-point": 0.04, "spin–orbit": 0.0}}, "anion's_vertical_detachment_energy": {"eV": {"ωB97M-V": 6.12, "PBE0-D3(BJ)": 5.86, "r²SCAN-D4": 5.01, "B2GP-PLYP-D3(BJ)": 4.43, "CCSD(T)": 5.6}, "agreement": "They agree on its sign, and span 1.69 eV (28% of ωB97M-V's).", "of_which_eV": {"spin–orbit": 0.0}}, "the_ion's_relaxation_from_the_neutral's_structure_in_ωB97M-V_eV": -0.34, "the_extra_electron's_orbital_in_the_relaxed_anion_in_ωB97M-V": {"percent_on": {"Cr 3d": 65, "F 2p": 28, "beyond the free atoms' filled and partly filled shells": 7}, "rms_radius_Å": 1.1, "without_that_electron_it_is_a": "singlet"}}, "breaking": {"a_threshold_is": "The least energy that an electron has to bring, for two parts at rest in their lowest forms. An ion can appear later than that, since no barrier or rate of breaking is calculated, and attachment happens only at the molecule's resonances, which aren't calculated either. A negative threshold means that the step gives out energy. To break a bond into neutrals or an ion pair, an electron usually has to excite the molecule first, which can take several eV more than the energy given. Only the breaks that are listed were calculated, and another, such as one within a ligand or the loss of H2 or HX, may need less.", "breaks": [{"parts": [{"species": "CrF4", "name": "chromium tetrafluoride", "spins": {"CrF4": "triplet", "CrF4⁺": "doublet", "CrF4⁻": "quartet"}, "in_ωB97M-V_eV": {"adiabatic ionisation energy": 12.22, "adiabatic electron affinity": 3.47}}, {"species": "O", "name": "oxygen atom", "spins": {"O": "triplet", "O⁺": "quartet", "O⁻": "doublet"}, "in_ωB97M-V_eV": {"adiabatic ionisation energy": 13.79, "adiabatic electron affinity": 1.47}}], "thresholds": [{"bond dissociation energy at 0 K": "CrOF4 → CrF4 + O", "eV": {"ωB97M-V": 1.06, "PBE0-D3(BJ)": 1.31, "r²SCAN-D4": 2.68, "B2GP-PLYP-D3(BJ)": 3.28, "CCSD(T)": 2.18}, "agreement": "They agree on its sign, and span 2.22 eV (209% of ωB97M-V's).", "of_which_eV": {"zero-point": -0.13, "spin–orbit": 0.0}}, {"dissociative ionisation": "e⁻ + CrOF4 → CrF4⁺ + O + 2 e⁻", "eV": {"ωB97M-V": 13.29, "PBE0-D3(BJ)": 13.34, "r²SCAN-D4": 14.06, "B2GP-PLYP-D3(BJ)": 14.83, "CCSD(T)": 14.03}, "agreement": "They agree on its sign, and span 1.54 eV (12% of ωB97M-V's).", "of_which_eV": {"zero-point": -0.1, "spin–orbit": 0.0}, "dissociation_energy_of_CrOF4⁺_into_these_in_ωB97M-V_eV": 1.01}, {"dissociative ionisation": "e⁻ + CrOF4 → CrF4 + O⁺ + 2 e⁻", "eV": {"ωB97M-V": 14.85, "PBE0-D3(BJ)": 15.14, "r²SCAN-D4": 16.37, "B2GP-PLYP-D3(BJ)": 16.92, "CCSD(T)": 15.69}, "agreement": "They agree on its sign, and span 2.07 eV (14% of ωB97M-V's).", "of_which_eV": {"zero-point": -0.13, "spin–orbit": 0.0}, "dissociation_energy_of_CrOF4⁺_into_these_in_ωB97M-V_eV": 2.58}, {"dissociative attachment": "e⁻ + CrOF4 → CrF4⁻ + O", "eV": {"ωB97M-V": -2.4, "PBE0-D3(BJ)": -1.92, "r²SCAN-D4": -0.08, "B2GP-PLYP-D3(BJ)": -0.08, "CCSD(T)": -1.25}, "agreement": "They agree on its sign, and span 2.32 eV (97% of ωB97M-V's).", "of_which_eV": {"zero-point": -0.19, "spin–orbit": 0.0}, "dissociation_energy_of_CrOF4⁻_into_these_in_ωB97M-V_eV": 3.35}, {"dissociative attachment": "e⁻ + CrOF4 → CrF4 + O⁻", "eV": {"ωB97M-V": -0.4, "PBE0-D3(BJ)": -0.05, "r²SCAN-D4": 1.19, "B2GP-PLYP-D3(BJ)": 1.9, "CCSD(T)": 0.79}, "agreement": "They disagree on its sign, and span 2.30 eV (575% of ωB97M-V's).", "of_which_eV": {"zero-point": -0.13, "spin–orbit": 0.0}, "dissociation_energy_of_CrOF4⁻_into_these_in_ωB97M-V_eV": 5.35}, {"ion pair": "e⁻ + CrOF4 → CrF4⁻ + O⁺ + e⁻", "eV": {"ωB97M-V": 11.38, "PBE0-D3(BJ)": 11.91, "r²SCAN-D4": 13.61, "B2GP-PLYP-D3(BJ)": 13.57, "CCSD(T)": 12.25}, "agreement": "They agree on its sign, and span 2.23 eV (20% of ωB97M-V's).", "of_which_eV": {"zero-point": -0.19, "spin–orbit": 0.0}}]}, {"parts": [{"species": "CrOF3", "name": "trifluorooxochromium", "spins": {"CrOF3": "doublet", "CrOF3⁺": "singlet", "CrOF3⁻": "triplet"}, "in_ωB97M-V_eV": {"adiabatic ionisation energy": 11.56, "adiabatic electron affinity": 4.07}}, {"species": "F", "name": "fluorine atom", "spins": {"F": "doublet", "F⁺": "triplet", "F⁻": "singlet"}, "in_ωB97M-V_eV": {"adiabatic ionisation energy": 17.43, "adiabatic electron affinity": 3.34}}], "thresholds": [{"bond dissociation energy at 0 K": "CrOF4 → CrOF3 + F", "eV": {"ωB97M-V": 1.36, "PBE0-D3(BJ)": 1.5, "r²SCAN-D4": 2.4, "B2GP-PLYP-D3(BJ)": 4.04, "CCSD(T)": 1.85}, "agreement": "They agree on its sign, and span 2.68 eV (197% of ωB97M-V's).", "of_which_eV": {"zero-point": -0.1, "spin–orbit": 0.0}}, {"dissociative ionisation": "e⁻ + CrOF4 → CrOF3⁺ + F + 2 e⁻", "eV": {"ωB97M-V": 12.92, "PBE0-D3(BJ)": 12.9, "r²SCAN-D4": 13.17, "B2GP-PLYP-D3(BJ)": 12.72, "CCSD(T)": 12.87}, "agreement": "They agree on its sign, and span 0.45 eV (3% of ωB97M-V's).", "of_which_eV": {"zero-point": -0.05, "spin–orbit": 0.0}, "dissociation_energy_of_CrOF4⁺_into_these_in_ωB97M-V_eV": 0.64}, {"dissociative ionisation": "e⁻ + CrOF4 → CrOF3 + F⁺ + 2 e⁻", "eV": {"ωB97M-V": 18.79, "PBE0-D3(BJ)": 18.93, "r²SCAN-D4": 19.92, "B2GP-PLYP-D3(BJ)": 21.41, "CCSD(T)": 19.18}, "agreement": "They agree on its sign, and span 2.62 eV (14% of ωB97M-V's).", "of_which_eV": {"zero-point": -0.1, "spin–orbit": 0.0}, "dissociation_energy_of_CrOF4⁺_into_these_in_ωB97M-V_eV": 6.52}, {"dissociative attachment": "e⁻ + CrOF4 → CrOF3⁻ + F", "eV": {"ωB97M-V": -2.71, "PBE0-D3(BJ)": -2.37, "r²SCAN-D4": -0.96, "B2GP-PLYP-D3(BJ)": -0.8, "CCSD(T)": -1.94}, "agreement": "They agree on its sign, and span 1.91 eV (70% of ωB97M-V's).", "of_which_eV": {"zero-point": -0.14, "spin–orbit": 0.0}, "dissociation_energy_of_CrOF4⁻_into_these_in_ωB97M-V_eV": 3.04}, {"dissociative attachment": "e⁻ + CrOF4 → CrOF3 + F⁻", "eV": {"ωB97M-V": -1.98, "PBE0-D3(BJ)": -1.72, "r²SCAN-D4": -0.89, "B2GP-PLYP-D3(BJ)": 0.69, "CCSD(T)": -1.49}, "agreement": "They disagree on its sign, and span 2.67 eV (135% of ωB97M-V's).", "of_which_eV": {"zero-point": -0.1, "spin–orbit": 0.0}, "dissociation_energy_of_CrOF4⁻_into_these_in_ωB97M-V_eV": 3.78}, {"ion pair": "e⁻ + CrOF4 → CrOF3⁺ + F⁻ + e⁻", "eV": {"ωB97M-V": 9.58, "PBE0-D3(BJ)": 9.68, "r²SCAN-D4": 9.88, "B2GP-PLYP-D3(BJ)": 9.36, "CCSD(T)": 9.53}, "agreement": "They agree on its sign, and span 0.52 eV (5% of ωB97M-V's).", "of_which_eV": {"zero-point": -0.05, "spin–orbit": 0.0}}]}], "notes": ["In ωB97M-V the lowest dissociative ionisation here is e⁻ + CrOF4 → CrOF3⁺ + F + 2 e⁻, at 12.92 eV. It's the lowest in the other methods too.", "In ωB97M-V the lowest dissociative attachment here is e⁻ + CrOF4 → CrOF3⁻ + F, at -2.71 eV. It's the lowest in the other methods too."]}, "structures": [{"species": "CrOF4", "spin": "singlet", "starts_relaxed": {"by the learned potential": 16, "by DFT": 5}, "in_ωB97X-D3(BJ)": {"parts": [{"part": "Cr", "count": 1, "Hirshfeld_charge_e": 0.92}, {"part": "O", "count": 1, "distances_Å": {"Cr–O": 1.5}, "Hirshfeld_charge_e": -0.12}, {"part": "F", "count": 4, "distances_Å": {"Cr–F": 1.72}, "Hirshfeld_charge_e": -0.2}], "angles_degrees": {"F–Cr–F": [86, 150], "F–Cr–O": [105]}, "zero_point_energy_eV": 0.391, "harmonic_wavenumbers_cm⁻¹": "111 291 293 345 368 369 415 577 742 776 776 1238", "atoms_Å": "Cr 0.000 0.000 0.000; O -0.622 -0.634 1.209; F -1.318 0.379 -1.039; F 0.319 -1.305 -1.075; F 1.691 0.001 0.316; F 0.051 1.683 0.354"}}, {"species": "CrOF4⁺", "spin": "doublet", "⟨S²⟩_in_ωB97M-V": 1.65, "starts_relaxed": {"by the learned potential": 22, "by DFT": 11}, "in_ωB97X-D3(BJ)": {"parts": [{"part": "Cr", "count": 1, "Hirshfeld_charge_e": 1.01, "Hirshfeld_spin": 1.74}, {"part": "O", "count": 1, "distances_Å": {"Cr–O": 1.934}, "Hirshfeld_charge_e": 0.15, "Hirshfeld_spin": -0.7}, {"part": "F", "count": 1, "distances_Å": {"Cr–F": 2.69}, "Hirshfeld_charge_e": 0.21, "Hirshfeld_spin": -0.22}, {"part": "F", "count": 3, "distances_Å": {"Cr–F": 1.662}, "Hirshfeld_charge_e": -0.13, "Hirshfeld_spin": 0.06}], "angles_degrees": {"F–Cr–F": [85, 118, 119, 122], "F–Cr–O": [27, 95, 98, 99]}, "zero_point_energy_eV": 0.341, "harmonic_wavenumbers_cm⁻¹": "60 127 182 192 216 226 249 409 794 912 916 1216", "atoms_Å": "Cr 0.000 0.000 0.000; O -1.818 -0.485 0.450; F -2.643 -0.108 -0.489; F 0.140 -0.860 -1.416; F 0.656 -0.636 1.385; F -0.201 1.646 -0.104"}}, {"species": "CrOF4⁻", "spin": "doublet", "⟨S²⟩_in_ωB97M-V": 0.77, "starts_relaxed": {"by the learned potential": 22, "by DFT": 9}, "in_ωB97X-D3(BJ)": {"parts": [{"part": "Cr", "count": 1, "Hirshfeld_charge_e": 0.7, "Hirshfeld_spin": 1.05}, {"part": "O", "count": 1, "distances_Å": {"Cr–O": 1.522}, "Hirshfeld_charge_e": -0.29, "Hirshfeld_spin": -0.16}, {"part": "F", "count": 4, "distances_Å": {"Cr–F": 1.795}, "Hirshfeld_charge_e": -0.35, "Hirshfeld_spin": 0.03}], "angles_degrees": {"F–Cr–F": [85, 147], "F–Cr–O": [106, 107]}, "zero_point_energy_eV": 0.353, "harmonic_wavenumbers_cm⁻¹": "84 273 276 300 353 362 363 505 647 678 679 1173", "atoms_Å": "Cr 0.000 0.000 0.000; O -0.645 -0.637 1.222; F -1.335 0.400 -1.131; F 0.368 -1.339 -1.136; F 1.766 0.027 0.312; F 0.065 1.764 0.321"}}], "notes_on_the_results": {"doubts": ["ωB97M-V is 1.29 eV from CCSD(T) for the adiabatic ionisation energy (and over 0.35 eV for the adiabatic electron affinity, the vertical electron affinity, the anion's vertical detachment energy and 10 thresholds), so the main value is unsure.", "CCSD(T) is unsure, since its triples move it by 2.95 eV for e⁻ + CrOF4 → CrF4⁻ + O⁺ + e⁻ (and over 0.6 eV for the adiabatic electron affinity, the vertical electron affinity, the anion's vertical detachment energy, the adiabatic ionisation energy and 9 more thresholds).", "The double hybrid lies 2.49 eV outside the other functionals' range for the vertical ionisation energy (and over 0.6 eV for the adiabatic ionisation energy and 5 thresholds). Either side may be wrong, as where one determinant describes a species badly.", "In ωB97M-V, CrOF4⁺ is a mixture of spins (⟨S²⟩ is 1.65, against 0.75 for a pure doublet), and no energy is corrected for that.", "In the reference determinant of B2GP-PLYP-D3(BJ), CrOF4⁻ is a mixture of spins (⟨S²⟩ is 0.92, against 0.75 for a pure doublet), which makes B2GP-PLYP-D3(BJ) less sure.", "In the reference determinant of B2GP-PLYP-D3(BJ), CrOF3 is a mixture of spins (⟨S²⟩ is 1.35, against 0.75 for a pure doublet), which makes B2GP-PLYP-D3(BJ) less sure.", "In the reference determinant of CCSD(T), CrOF4⁺ at the neutral's structure is a mixture of spins (⟨S²⟩ is 0.93, against 0.75 for a pure doublet), which makes CCSD(T) and B2GP-PLYP-D3(BJ) less sure."]}, "run_times": ["search over shapes, conformers and spins, with the learned potential OrbMol-v2, 2 runs (5 to 6 atoms): 15 s each on 4 vCPUs (AMD EPYC, Intel Xeon).", "ωB97X-D3(BJ) relaxations of a neutral species, with its vibrations, and its single points in four functionals and with spin–orbit coupling, and its ions at that structure, its Hartree–Fock orbitals and its dipole in small fields, in PySCF, 5 runs (1 to 6 atoms): 14 to 853 s each on 4 vCPUs (AMD EPYC).", "CCSD(T) in a quadruple-zeta basis, in PySCF, 6 runs (6 atoms): 386 to 4,061 s each on 32 vCPUs (AMD EPYC, Intel Xeon).", "search over the ions' shapes, conformers and spins, with the learned potential OrbMol-v2, 3 runs (5 to 6 atoms): 21 to 39 s each on 4 vCPUs (AMD EPYC).", "ωB97X-D3(BJ) relaxations of a cation, with its vibrations, and its single points in four functionals and with spin–orbit coupling, in PySCF, 5 runs (1 to 6 atoms): 7 to 2,374 s each on 4 vCPUs (AMD EPYC).", "ωB97X-D3(BJ) relaxations of an anion, with its vibrations, and its single points in four functionals and with spin–orbit coupling, in PySCF, 5 runs (1 to 6 atoms): 10 to 1,388 s each on 4 vCPUs (AMD EPYC, Intel Xeon).", "CCSD(T) in a quadruple-zeta basis, in PySCF, 12 runs (5 atoms): 138 to 1,432 s each on 16 vCPUs (AMD EPYC, Intel Xeon).", "CCSD(T) in a quadruple-zeta basis, in PySCF, 6 runs (1 atoms): 5 to 10 s each on 4 vCPUs (AMD EPYC)."]}